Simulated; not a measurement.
{"formula": "Ca2P2Se6", "space_group": "P2_1/c", "property": "pair of antisites", "of": {"defect": "P and Se on each other's sites", "charge": 0}, "method": {"name": "r²SCAN supercell, relaxed in a fixed cell", "program": "dft", "known_error": "It wasn't checked against measurement; in our tests larger cells changed it by up to 0.52 eV, and may change it by more where the two atoms aren't neighbours or leave their sites."}, "notes": ["Two nearby atoms of unlike elements, from among P and Se, were exchanged in a supercell of 60 atoms that repeats every 10.2 Å, and all atoms were relaxed in the fixed cell.", "Only the neutral defect was calculated, though in a crystal with a gap a charged one may cost less.", "An element's sites are numbered in the order in which the structure lists them.", "The remaining notes are on the crystal's structure and ground state.", "The gap in r²SCAN is typically 20 to 30% too narrow, by our tests."], "caution": "The crystal's structure or ground state is in some doubt; see the notes after the results.", "structure": {"cell": {"a": 6.897, "b": 7.575, "c": 11.697, "beta": 124.04}, "sites": [["Ca", "4e", 0.2145, 0.1154, 0.2529], ["P", "4e", 0.1289, 0.6064, 0.0636], ["Se", "4e", 0.0947, 0.1898, 0.9352], ["Se", "4e", 0.2737, 0.7011, 0.9493], ["Se", "4e", 0.3877, 0.0127, 0.7631]], "relaxed_in": "r²SCAN", "starting_structure": "a measured one from the Crystallography Open Database"}, "values": {"energy_to_exchange_two_nearby_atoms_eV": 3.6}, "ground_state": {"method": "r²SCAN", "program": "dft", "energy_above_hull_meV_per_atom": 0, "magnetic_order": "none"}, "notes_on_the_results": {"notes": ["The cheapest pair is P–Se1 (2.19 Å), whose exchange takes 3.60 eV.", "The mean distance to the atoms that were nearest to each site goes from 2.20 to 2.35 Å with Se on P's site (2 P and 2 Se, which end at 2.14 to 2.45 Å) and from 2.19 to 2.14 Å with P on Se1's site (1 Se).", "The crystal's gap in r²SCAN is 2.61 eV, and the swap leaves 2.0 empty states in it, about 1.8 eV above the valence band. Its filled levels lie up to about 0.3 eV above the valence band.", "A learned potential (PET-OMat) gave DFT its first guesses, and found no other low minimum by pushing the atoms around this pair, leaving aside any in which it goes back. Also relaxed: P–Se2 (2.19 Å), 0.01 eV higher; P–Se3 (2.19 Å), 0.03 eV higher. The relaxation kept any symmetry that the pair has, which may be all that stops its atoms from going back.", "The remaining notes are on the crystal's structure and ground state.", "Learned potentials relaxed some other structures of this formula and put them higher, and DFT didn't calculate them, so one may still be lower."]}, "run_times": {"this_property": ["The learned potential PET-OMat, relaxations of a supercell with an antisite pair (60 atoms, 3 defect positions): 27 s on 16 vCPUs (AMD EPYC).", "r²SCAN relaxation in a fixed cell, 4 runs (60 atoms, 6 k-points): from 32 s (5 steps) to 71 s (7 steps) on 16 vCPUs (Intel Xeon), summing to 3.8 min.", "r²SCAN single point, 10 runs: from 12 s (20 atoms, 54 k-points) to 77 s (60 atoms, 6 k-points, spin-polarised) on 16 vCPUs, summing to 8.7 min.", "r²SCAN single point (20 atoms, 18 k-points): 11 s on 4 vCPUs (Intel Xeon).", "Together these used 3.5 vCPU-hours.", "Its runs, timed or not, include those on the perfect crystal."]}}